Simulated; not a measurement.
{"formula": "Ni3Ir", "space_group": "Pmm2", "property": "electric field gradients and quadrupole couplings", "method": {"name": "r²SCAN", "program": "our DFT code", "known_error": "These runs use our DFT code's usual PAW data, as the ground state did."}, "notes": ["The gradients are for atoms at rest. Vzz is the tensor's principal value of largest size. A coupling is the size of eQVzz/h, for the isotope's tabulated quadrupole moment Q (Stone, IAEA, INDC(NDS)-0833, 2021). A site's number counts its element's sites in the structure's order.", "Spin–orbit coupling is left out, which can move the gradients at and beside Ir. In our tests it moved some heavy elements' by next to nothing, and Bi's in Bi₂Se₃ by over half.", "The gradients are those of the magnetic state, whose order, uneven filling of the orbitals or slight distortion can give a site a gradient or an asymmetry that the structure's symmetry forbids. Where it makes a site's atoms differ, the largest is given. An NQR line leaves out the hyperfine field of that order, which would split it.", "The remaining notes are on the crystal's structure and ground state.", "r²SCAN can give a metal moments that are too large, or that the real one lacks, and can choose the wrong order."], "caution": "Some of these results are doubtful; see the notes after them.", "values": {"sites": {"Ni1": {"Vzz_1e21_V_per_m2": 1.36, "asymmetry": 0.57, "isotope": "61Ni", "quadrupole_coupling_size_MHz": 5.34, "highest_NQR_line_MHz": 2.81}, "Ni2": {"Vzz_1e21_V_per_m2": -0.73, "asymmetry": 0.12, "isotope": "61Ni", "quadrupole_coupling_size_MHz": 2.86, "highest_NQR_line_MHz": 1.43}, "Ni3": {"Vzz_1e21_V_per_m2": -1.12, "asymmetry": 0.01, "isotope": "61Ni", "quadrupole_coupling_size_MHz": 4.4, "highest_NQR_line_MHz": 2.2}, "Ir": {"Vzz_1e21_V_per_m2": -4.62, "asymmetry": 0.05, "Vzz_axis": "along a (towards a neighbouring Ir)", "isotope": "191Ir", "quadrupole_coupling_size_MHz": 91.1, "highest_NQR_line_MHz": 45.6}}}, "structure": {"cell": {"a": 2.587, "b": 4.138, "c": 4.363}, "sites": [["Ni", "1a", 0, 0, 0], ["Ni", "1b", 0, 0.5, 0.328], ["Ni", "1c", 0.5, 0, 0.4915], ["Ir", "1d", 0.5, 0.5, 0.8295]], "relaxed_in": "r²SCAN", "starting_structure": "a calculated one from the Alexandria database"}, "ground_state": {"method": "r²SCAN", "program": "our DFT code", "energy_above_hull_meV_per_atom": 59, "magnetic_order": "ferromagnetic"}, "notes_on_the_results": {"notes": ["By Löwdin's projections in our DFT code, Ir's d orbitals hold 8.03 electrons, and dxy + dx²−y² − (dxz + dyz)/2 − dz² is +0.12, with z along the axis of Vzz. These counts move charge from anions to cations, so they compare only between sites with like neighbours, and to about 0.03 electron. A positive imbalance makes Vzz more positive, but uneven p orbitals, which aren't counted, often outweigh it.", "The gradient at Ir is less sure than the known error says.", "The gradient at Ni1, Ni2 and Ni3 is less sure than the known error says. In our repeats of gradients over 0.3 × 10²¹ V/m² that passed our other checks, our DFT code's and VASP's sizes differed by over a quarter at 17 of 48 sites of Ni, against 4% of the sites of most other elements.", "At Ni1, Ni2 and Ni3, a coarser mesh of k-points may change the gradient by up to a quarter, or by 0.04 × 10²¹ V/m² where it is small.", "The remaining notes are on the crystal's structure and ground state.", "Another structure of this formula, one from Alexandria in space group Pnma, lies 44 meV per atom below the crystal."]}, "run_times": {"this_property": ["Our DFT code, r²SCAN single point with electric field gradients (4 atoms, 20,520 k-points, spin-polarised): 6.2 min on 16 vCPUs (Intel Xeon).", "Our DFT code, r²SCAN single point with electric field gradients on a coarser k-mesh as a check (4 atoms, 8,008 k-points, spin-polarised): 3.9 min on 16 vCPUs (Intel Xeon).", "Our DFT code, r²SCAN single point (4 atoms, 4,356 k-points, spin-polarised): 2.0 min on 16 vCPUs (Intel Xeon).", "Together these used 3.2 vCPU-hours."]}}